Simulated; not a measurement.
{"formula": "Cs3LiCd2F9", "space_group": "P-3m1", "property": "magnetic ground state among collinear orders", "method": {"name": "r²SCAN", "program": "dft", "known_error": "On oxides and halides that come out as metals without a U in our tests, it told rightly whether a magnet has a net moment or is an antiferromagnet in 25 of 44, and gave moments to 32 of 38 that have no magnetic order. Its competing phases and elements may have used any of our builds. Put on one zero, their energies agreed within 0.13 meV per atom in nine of ten, but about one magnetic run in fifty ended in another state."}, "notes": ["The moments are spins alone, and a site's is that within a sphere whose radius is about 0.4 of its atom's shortest bond.", "A label such as F1 counts that element's sites, in the structure's order.", "Without a U, r²SCAN can turn an insulating oxide or halide with moments into a metal.", "r²SCAN can give a metal moments that are too large, or that the real one lacks, and can choose the wrong order."], "caution": "Some of these results are doubtful; see the notes after them.", "structure": {"cell": {"a": 6.188, "c": 7.609}, "sites": [["Cs", "1a", 0, 0, 0], ["Cs", "2d", "1/3", "2/3", 0.343], ["Li", "1b", 0, 0, 0.5], ["Cd", "2d", "1/3", "2/3", 0.8256], ["F", "3e", 0.5, 0, 0], ["F", "6i", 0.1645, 0.8355, 0.6683]], "relaxed_in": "r²SCAN", "starting_structure": "a calculated one from the Alexandria database"}, "values": {"magnetic_order": "ferromagnetic", "kind_of_order_is_decided_in_this_method": false, "net_moment_μB_per_formula_unit": 1.0, "magnetisation_T": 0.046, "site_moments_μB": {"Cd": 0.1, "F1": 0.1, "F2": 0.09}, "spin_polarisation_at_fermi_level_percent": -100, "whole_band_gap_of_the_insulating_spin_eV": 5.71, "list_of_orders": [{"order": "parallel spins", "energy_meV_per_magnetic_atom": 0}, {"order": "no moments", "energy_meV_per_magnetic_atom": 32}]}, "ground_state": {"method": "r²SCAN", "program": "dft", "energy_above_hull_meV_per_atom": 33}, "notes_on_the_results": {"notes": ["By their coarse meshes of k-points, the list's energies can be several meV off.", "The polarisation is averaged over about 0.1 eV, and is negative since it favours the minority spin.", "The magnetic order is undecided, since a rougher run with opposed spins, which are slight within the atomic spheres, ended near or below parallel spins and wasn't followed up. The values are for the lowest of the other states. The pairs that F bridges at over 140° are Cd–F–Cd at 4.45 Å (180°).", "No state is clearly lower than this one, of those found from seven collinear starts. The list's distances and energies, per Cd, are from rougher runs with fewer k-points, on the structure relaxed from parallel spins. With the full k-points, and relaxed only where that promised a gain, the best other state lies 34 meV per Cd higher. One rougher run, whose opposed spins are slight within the atomic spheres, ended 3.2 meV per Cd above parallel spins, and isn't counted among the other states. So parallel spins may lead by less or not at all.", "The ground state's Fermi level lies about 0.2 eV below a gap of about 5.3 eV, with 1 hole between them for every 15 atoms. It is a half-metal, with its gap in the majority spin."]}}